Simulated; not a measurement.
{"formula": "K4I2O9", "space_group": "P6_3/mmc", "property": "Seebeck coefficient against doping and temperature", "of": {"carriers": "electrons"}, "method": {"name": "Boltzmann equation at a constant relaxation time, on r²SCAN's bands with spin–orbit coupling", "program": "The DFT code and BoltzTraP2 26.3.1", "known_error": "In our only tests with gaps over 1 eV in r²SCAN, on three oxides and TiCoSb, whose gaps reach 2.2 eV, it fell short of all 14 measured coefficients, typically by a third. Our checks add no k-points between the lines that a note describes, so a value can occasionally be off by several times what they show, above all where many bands cross near an edge, as in a supercell."}, "notes": ["Each mass is that of one parabolic band with as many electrons and the same conductivity or Seebeck coefficient.", "The values without an axis are for grains of all orientations side by side.", "While one sign of carrier conducts, the coefficient depends on how the relaxation time changes with energy, and not on its length. The second set of values has scattering in proportion to the density of states, which in doped crystals missed measurements by more, nearly always falling short, and sometimes had the wrong sign.", "The highest power factor is sought among the dopings of 10¹⁷ to 10²¹ per cm³ that give the coefficient the carriers' own sign, and leave the Fermi level within 0.5 eV of the gap.", "Doping only moves the Fermi level in the static crystal's bands, which is crude at 10²¹ per cm³. Phonon drag and polarons are left out, and whether the crystal can be so doped or so heated isn't calculated.", "The remaining notes are on the crystal's structure and ground state.", "The gap in r²SCAN is typically 20 to 30% too narrow, by our tests."], "values": {"net_doping_per_cm3": [1e+18, 1e+19, 1e+20, 1e+21], "seebeck_coefficient_microvolt_per_K": {"300 K": [-451, -257, -97, -19], "600 K": [-542, -345, -162, -35], "900 K": [-595, -397, -206, -53]}, "seebeck_coefficient_with_scattering_by_density_of_states_microvolt_per_K": {"300 K": [-401, -210, -61, 16], "600 K": [-487, -291, -110, 21], "900 K": [-536, -339, -149, 11]}, "seebeck_coefficient_by_axis_microvolt_per_K": {"a": {"300 K": [-451, -258, -97, -22], "600 K": [-544, -348, -165, -42], "900 K": [-600, -402, -212, -61]}, "c": {"300 K": [-450, -257, -96, null], "600 K": [-538, -341, -155, null], "900 K": [null, null, null, null]}}, "conductivity_over_relaxation_time_1e18_per_ohm_m_s": {"300 K": [0.037, 0.37, 3.4, 19], "600 K": [0.034, 0.33, 3.1, 18], "900 K": [0.029, 0.29, 2.7, 15]}, "conductivity_over_relaxation_time_by_axis_1e18_per_ohm_m_s": {"a": {"300 K": [0.036, 0.35, 3.3, 20], "600 K": [0.033, 0.32, 3.1, 19], "900 K": [0.029, 0.28, 2.7, 17]}, "c": {"300 K": [0.04, 0.4, 3.7, null], "600 K": [0.036, 0.35, 3.3, null], "900 K": [null, null, null, null]}}, "fermi_level_above_the_conduction_band_bottom_eV": {"300 K": [-0.07, 0.0, 0.1, 0.38], "600 K": [-0.2, -0.08, 0.07, 0.36], "900 K": [-0.35, -0.17, 0.03, 0.33]}, "conductivity_mass_in_electron_masses": {"300 K": [0.76, 0.77, 0.82, 1.5], "600 K": [0.84, 0.84, 0.9, 1.6], "900 K": [0.97, 0.98, 1.0, 1.8]}, "seebeck_mass_in_electron_masses": {"300 K": [0.72, 0.72, 0.74, 0.62], "600 K": [0.73, 0.73, 0.73, 0.59], "900 K": [0.73, 0.73, 0.73, 0.6]}, "highest_power_factor_over_relaxation_time_1e10_W_per_m_K2_s": {"300 K": 3.4, "600 K": 8.2, "900 K": 12}, "doping_at_that_power_factor_per_cm3": {"300 K": 5e+19, "600 K": 1e+20, "900 K": 2e+20}, "seebeck_coefficient_at_that_power_factor_microvolt_per_K": {"300 K": -135, "600 K": -153, "900 K": -168}, "gap_of_these_bands_eV": 2.84}, "structure": {"cell": {"a": 6.102, "c": 15.942}, "sites": [["K", "2a", 0, 0, 0], ["K", "2b", 0, 0, 0.25], ["K", "4f", "1/3", "2/3", 0.1104], ["I", "4f", "1/3", "2/3", 0.6595], ["O", "6h", 0.5315, 0.063, 0.25], ["O", "12k", 0.1828, 0.3656, 0.6066]], "relaxed_in": "r²SCAN", "starting_structure": "a measured one from the Crystallography Open Database"}, "ground_state": {"method": "r²SCAN", "program": "dft", "energy_above_hull_meV_per_atom": 0, "magnetic_order": "none"}, "notes_on_the_results": {"notes": ["The bands have a gap of 2.84 eV, against a gap of 2.83 eV without spin–orbit coupling.", "The sums count the calculated bands' states within 1.2 eV of the band edges, with BoltzTraP2's limit on the Fermi function's argument (fd._FD_XMAX) set to 60. For the second set, our script finds the mean squared velocity at each energy in bins of 0.005 meV, on up to eight randomly shifted k-meshes.", "BoltzTraP2 interpolated the bands from 63 k-points that symmetry leaves distinct, and misses further points near the edges by about 1 meV. The crystal's lattice planes lie up to 15.9 Å apart, so each k-point near a band edge was put on a line of 12 across the zone, at right angles to those planes. As a check, the sums were repeated with lines of half as many, and with a Fourier series that is smoother from one line to the next, each time with other random shifts. That changes the given tables of Seebeck coefficients and conductivities by 5% or less, with a coefficient's size taken as at least 86 μV/K and at most 500. Any that it changes by over 5%, or doesn't give, is null, as is an axis's coefficient wherever its conductivity is. So is any mass or power factor that rests on one, or itself changes by over 10%, or whose best doping isn't settled."]}, "run_times": {"this_property": ["r²SCAN+SOC single point with band energies, 3 runs (30 atoms, 32 k-points): from 28 s (bands at 3 k-points) to 46 s (bands at 26 k-points) on 16 vCPUs (Intel Xeon), summing to 1.8 min.", "r²SCAN+SOC single point with band energies (30 atoms, 32 k-points, bands at 46 k-points): 1.7 min on 16 vCPUs (Intel Xeon).", "BoltzTraP2, band interpolation and Boltzmann transport, 3 runs (30 atoms, 20 bands): from 27 s (63 irreducible k-points) to 29 s (42 irreducible k-points) on 4 vCPUs (AMD EPYC), summing to 83 s.", "Together these used 62 vCPU-minutes."]}}